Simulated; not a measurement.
{"formula": "SnF4", "space_group": "I4_1/amd", "property": "spin–orbit splittings at the band edges", "method": {"name": "r²SCAN with spin–orbit coupling", "program": "dft", "known_error": "In our tests on 11 semiconductors with no atom heavier than tellurium, r²SCAN's split-off energies were typically 5% under the measured ones (in Carrier and Wei, arXiv:cond-mat/0403409), while its gaps are usually too narrow, and its spin splittings have had only one test against measurement (Sakano et al., arXiv:1205.3005)."}, "notes": ["The bands, and so the gap, were made self-consistent with spin–orbit coupling, with no atom moved.", "The crystal has an inversion, which with time reversal keeps every level twofold, so no band's spins are split.", "The remaining notes are on the crystal's structure and ground state.", "The gap of a halide in r²SCAN is typically 25 to 35% too narrow, by our tests."], "values": {"r²SCAN_gap_without_the_coupling_eV": 4.38, "r²SCAN_gap_with_the_coupling_eV": 4.39, "valence_top_at": "Γ", "conduction_bottom_at": "Γ", "valence_spin_splitting_meV": 0, "valence_spin_splitting_coefficient_α_eV_Å": 0, "conduction_spin_splitting_meV": 0, "conduction_spin_splitting_coefficient_α_eV_Å": 0}, "structure": {"origin_choice": 2, "cell": {"a": 6.36, "c": 5.83}, "sites": [["Sn", "4a", 0, 0.75, 0.125], ["F", "16h", 0, 0.0574, 0.1915]], "relaxed_in": "r²SCAN", "starting_structure": "a calculated one from the Open Quantum Materials Database"}, "ground_state": {"method": "r²SCAN", "program": "dft", "energy_above_hull_meV_per_atom": 7, "magnetic_order": "none"}, "notes_on_the_results": {"notes": ["Without the coupling, neither edge is a threefold level that lies clear of the other bands, so no split-off energy is given.", "The remaining notes are on the crystal's structure and ground state.", "The crystal lies 7 meV per atom above another structure of this formula, a measured one (COD 1528582) in space group I4/mmm."]}, "run_times": {"this_property": ["r²SCAN+SOC single point with band energies (10 atoms, 72 k-points, with a search for the band edges over many further k-points): 9 s on 16 vCPUs (AMD EPYC)."]}}